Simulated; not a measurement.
{"property": "capture of carriers at a defect's level", "host": "α-Al₂O₃", "formula": "Al2O3", "space_group": "R-3c", "defect": "Ga on a site of Al next to La on a site of Al", "symbol": "Ga_Al–La_Al", "level": "(-1/-2)", "series": ["Capture at the levels of Ga_Al–La_Al in α-Al₂O₃", "Capture at the (-1/-2) level of Ga_Al in α-Al₂O₃, alone and with a neighbouring defect", "Capture at the (-1/-2) level of La_Al in α-Al₂O₃, alone and with a neighbouring defect"], "method": "Every value is calculated by DFT, and not measured, in our plane-wave PAW DFT code. Each is under its method's name: the screened hybrid HSE06; DD-r²SCAN, which is r²SCAN with a share of 1/ε∞ = 0.322 of unscreened exact exchange; the middle-range hybrid HISS; or plain r²SCAN, whose gap is too narrow. The cell has 190 sites, on r²SCAN's lattice, with one mean-value k-point and smooth cutoffs centred on 510 eV (HSE06 and HISS) and 540 eV (DD-r²SCAN and r²SCAN). Each charge's start came from a search of many sites, shapes and spins in r²SCAN and HSE06, on an earlier build. HSE06 relaxed those starts. To find two states that a downhill path joins, one charge's structure is then given the other charge and relaxed. Each method relaxed both states at those spins, and followed each along the line through the minima, with closed shells kept unpolarised. Lower electronic states were searched for at both minima's structures, and not at the other points. The points take a looser SCF tolerance than the default, which moved a test's energy by under 0.2 meV. Where the carrier leaves its orbital on the defect, the difference of the two curves is extended as a straight line. Levels have Kumagai and Oba's correction (Phys. Rev. B 89, 195205), and count from that method's own band edges. The ions beyond the cell are added, as a second vibration that a point charge displaces, to the relaxation energies, Huang–Rhys factors, light, barriers and cross-sections. Cross-sections follow Alkauskas, Yan and Van de Walle (Phys. Rev. B 90, 075202), on each method's anharmonic curves. All take HSE06's electron–phonon coupling with the bands within 26 meV of the edge, uncorrected for the cell's charge, and a point charge's Sommerfeld factor at HSE06's harmonic mean mass. That analysis is by our own code. There is no spin–orbit coupling, dispersion term, vibrational entropy or narrowing of the gap by vibrations.", "lab_check": {"result": "This kind missed most of the marks that were set before it was compared with measurements. Only its levels passed. The figures are HSE06's, mostly for Si, Ge and GaN, and no gate oxide or silicon nitride was checked.", "levels": "Passed in HSE06 and DD-r²SCAN, and missed in the other two. 55 of 57 were found, and missed by 0.13 eV on average (10% of the gap), and by up to 0.67. DD-r²SCAN's missed by 0.13, HISS's by 0.18 and r²SCAN's by 0.28. Differences within a host missed by 0.14 eV, which is 90% of their mean size, though those over 0.2 eV had the right sign in 93% of pairs. The only three in oxides (Ga₂O₃ and ZnO) were all about 0.4 eV too shallow (34 to 71% of their depth). HSE06's gaps of GaN and AlN are 8% too narrow, and the other hybrids' 5 to 16% too wide. Oxides' gaps may be further off.", "relaxation_energies": "Missed. 20 were too large by 0.17 eV on average (53% of the measured mean), as an offset and not a factor, and the other hybrids' were larger still. In GaN about 0.07 eV of that comes from how the measured ones are defined. Changes within a host were good to 28%, and those over 0.1 eV had the right sign in 96% of pairs. Ten phonon energies were 37% too low, largely as they leave out the ions beyond the cell.", "light": "Missed. All 16 energies were too low, by 0.45 eV on average (17%; DD-r²SCAN's missed by 12% and HISS's by 11%) and by up to 1.3 in ZnO, though changes over 0.2 eV within a host all had the right sign. Ten widths in GaN were within 11% on average, but their order was unreliable.", "cross_sections": "Missed badly. 30 of 44 got a value. The 16 that release under three times their relaxation energy were off by a median factor of 10, and by up to 10⁵. The other 14 were off by a median factor of about 6,000, and by up to 10¹⁰ or more, nearly all too low, as were all 7 at attractive centres.", "barriers": "Missed. The cross-sections' own had a value for only 11, which missed by 0.02 eV on average, or as much as their size. Of the 16 classical barriers on the curves, 8 were under 0.1 eV, and the rest were 0.12 to 2.3 eV. So a high barrier or a small cross-section here doesn't show that the real capture is slow."}, "known_error": "A random sample, of 69 levels of 25 defects, was repeated in HSE06 in a cell about twice as large, at one k-point. In gaps over 2 eV the levels moved by 0.3% of the gap on average, the relaxation energies by 1.5% of their mean and the barriers by 5% of theirs. In narrower gaps those were 1.3%, 7% and 27%, the last mostly in a few cases. Cross-sections typically moved under twofold, but at worst by over 10⁵ (in Ge). By the later, fuller set of those repeats, about one in nine distances between the minima, and one in seven Huang–Rhys factors, moved by 10% or more. Searching 26 crossings in all coordinates changed their barriers by about 20% of their mean, and lowered 5 by over 0.1 eV. In a small cell, VASP's HSE06 repeated 172 sums of the two relaxation energies to 0.3% of their mean in the wider gaps, and to 0.5% in the narrower. In one more it ended in another electronic state, and was 55% higher. A barrier that rests on an extended curve is rough. Searching 61 defects again, with three times the random moves, found a lower state at 7 of their 183 stable charges (4%).", "definitions": "Q is the mass-weighted distance along the straight line from the higher charge's minimum (x = 0) to the lower's (x = 1). A charge's relaxation energy is its energy at the other's structure above its own minimum. Its phonon energy is from the cell's curvature along Q about that minimum, and its Huang–Rhys factor counts the phonons in its relaxation. A barrier on the curves is the least classical energy at which the two states meet, with the carrier at its band's edge. Tunnelling or a crossing off the line can make a real activation energy far lower, and a repulsive centre's field adds to it. Marcus's is (released − λ)²/4λ, for the mean relaxation energy λ, where the two are within twofold. A capture is inverted if it releases more than the final charge's relaxation energy. Light's energies are vertical ones, between the level and that band's edge. They're given where they lie in the gap and both charges keep the carrier on the defect, and don't show that it glows. A width is at half height, for a Gaussian. It takes one vibration along the line for all those in the cell, and so is narrower than they would give wherever soft and stiff ones both take part. A cross-section is for direct capture by many phonons alone, into one final structure, and is the coefficient over √(3kT/m), with the density-of-states mass. It leaves out capture through excited or hydrogen-like states, other vibrations, Auger capture and light, so a real one can be far larger. The carrier is taken to be in its band, though many oxides trap holes by themselves. A host's atom between the sites, with an empty site beside it, has sometimes just swung aside by about 1 Å, with its bonds whole. A small v is a vacancy.", "notes_with_values_in_HSE06_unless_they_name_another_method": ["Some of these results are doubtful; see the notes after them."], "band_gap_eV": {"HSE06": 8.11, "DD-r²SCAN": 10.15, "HISS": 9.45, "r²SCAN": 7.15}, "level_above_valence_band_eV": {"HSE06": 6.97, "DD-r²SCAN": 8.23, "HISS": 7.71, "r²SCAN": 6.22}, "distance_between_the_minima_u½Å": {"HSE06": 2.69, "DD-r²SCAN": 2.8, "HISS": 2.76, "r²SCAN": 2.6}, "longest_move_of_an_atom_Å": {"HSE06": 0.23, "DD-r²SCAN": 0.24, "HISS": 0.24, "r²SCAN": 0.22}, "part_of_each_relaxation_energy_from_ions_beyond_the_cell_eV": 0.39, "states": [{"charge": -1, "net_spin_μB": 1, "structure_in_HSE06": "One Ga lies on a 6-fold site of Al, with 6 O at 1.98 to 2.28 Å. One La lies 0.58 Å from a 6-fold site of Al, with 10 O at 2.13 to 3.04 Å. Those two atoms are 3.31 Å apart.", "relaxation_energy_eV": {"HSE06": 1.69, "DD-r²SCAN": 1.81, "HISS": 1.83, "r²SCAN": 1.63}, "phonon_energy_meV": {"HSE06": 40, "DD-r²SCAN": 42, "HISS": 42, "r²SCAN": 40}, "Huang_Rhys_factor": {"HSE06": 36.0, "DD-r²SCAN": 38.0, "HISS": 38.0, "r²SCAN": 34.0}}, {"charge": -2, "net_spin_μB": 0, "structure_in_HSE06": "One Ga lies 0.46 Å from a 6-fold site of Al, with 6 O at 2.06 to 2.52 Å. One La lies 0.64 Å from a 6-fold site of Al, with 10 O at 2.10 to 3.00 Å. Those two atoms are 3.33 Å apart.", "relaxation_energy_eV": {"HSE06": 1.6, "DD-r²SCAN": 1.81, "HISS": 1.85, "r²SCAN": 1.48}, "phonon_energy_meV": {"HSE06": 39, "DD-r²SCAN": 39, "HISS": 39, "r²SCAN": 39}, "Huang_Rhys_factor": {"HSE06": 35.0, "DD-r²SCAN": 40.0, "HISS": 40.0, "r²SCAN": 31.0}}], "electron_capture": {"reaction": "Ga_Al–La_Al(-1) + e⁻ → Ga_Al–La_Al(-2)", "centre": "repulsive", "energy_released_eV": {"HSE06": 1.14, "DD-r²SCAN": 1.92, "HISS": 1.74, "r²SCAN": 0.93}, "barrier_rests_on_an_extended_curve_in": "DD-r²SCAN", "barrier_on_the_curves_eV": {"HSE06": 0.04, "DD-r²SCAN": 0.0, "HISS": 0.0, "r²SCAN": 0.07}, "Marcus's_barrier_eV": {"HSE06": 0.04, "DD-r²SCAN": 0.0, "HISS": 0.0, "r²SCAN": 0.06}, "emitted_light_eV": {"DD-r²SCAN": 0.11}, "absorbed_light_that_frees_the_carrier_eV": {"HSE06": 2.84, "DD-r²SCAN": 3.73, "HISS": 3.56, "r²SCAN": 2.56}, "direct_multiphonon_cross_section_at_300_K_cm²": {"HSE06": 3.9e-16, "DD-r²SCAN": 1.4e-15, "HISS": 1.2e-15, "r²SCAN": 1.6e-16}, "its_range_among_the_hybrids_in_decades": 0.6, "in_HSE06": {"coupling_eV_per_u½Å": 0.13, "coupling_taken_at": "Ga_Al–La_Al(-2)", "Sommerfeld_factor_at_300_K": 0.011, "coefficient_at_300_K_cm³_per_s": 7.3e-09, "cross_section_cm²": {"150 K": 9.3e-17, "450 K": 7.3e-16}, "its_activation_energy_near_300_K_eV": 0.05}}, "hole_capture": {"reaction": "Ga_Al–La_Al(-2) + h⁺ → Ga_Al–La_Al(-1)", "centre": "attractive", "energy_released_eV": {"HSE06": 6.97, "DD-r²SCAN": 8.23, "HISS": 7.71, "r²SCAN": 6.22}, "barrier_on_the_curves_eV": {"HSE06": "over 2.5", "DD-r²SCAN": "over 2.5", "HISS": "over 2.5", "r²SCAN": "over 2.5"}, "Marcus's_barrier_eV": {"HSE06": "over 2.5", "DD-r²SCAN": "over 2.5", "HISS": "over 2.5", "r²SCAN": "over 2.5"}, "emitted_light_eV": {"HSE06": 5.28, "DD-r²SCAN": 6.42, "HISS": 5.88, "r²SCAN": 4.59}, "its_width_at_0_K_eV": {"HSE06": 0.7, "DD-r²SCAN": 0.71, "HISS": 0.72, "r²SCAN": 0.69}, "absorbed_light_that_frees_the_carrier_eV": {"DD-r²SCAN": 10.04}, "doubts_on_the_cross_section": "In HSE06 the capture releases over three times its relaxation energy, where one vibration gives far too little, and other routes usually take over. The coupling along the line is very weak, as it is where symmetry forbids it, so other vibrations, or a band just past the edge, may carry the capture. An attractive centre often captures much faster through its hydrogen-like states.", "direct_multiphonon_cross_section_at_300_K_cm²": {"HSE06": "under 1e-24", "DD-r²SCAN": "under 1e-24", "HISS": "under 1e-24", "r²SCAN": "under 1e-24"}, "in_HSE06": {"coupling_eV_per_u½Å": 0.0017, "coupling_taken_at": "Ga_Al–La_Al(-1)", "Sommerfeld_factor_at_300_K": 31.0}}, "agreement_between_methods": {"the_level_lies": {"in the gap's upper half": "HSE06, DD-r²SCAN, HISS and r²SCAN"}, "the_lower_barrier_on_the_curves_is": {"the electron's": "HSE06, DD-r²SCAN, HISS and r²SCAN"}, "the_electron's_capture_is": {"not inverted": "HSE06, HISS and r²SCAN", "inverted": "DD-r²SCAN"}, "the_hole's_capture_is": {"inverted": "HSE06, DD-r²SCAN, HISS and r²SCAN"}, "range_of_λ_among_the_hybrids_as_percent_of_its_mean": 11}, "atoms_in_HSE06": {"orbital_that_takes_the_carrier": "By Löwdin's projections at x = 0.5 and one k-point, which can make like atoms differ, it has 49% on Ga1 (mostly s), 10% on O4 (mostly p), 9% on O1 (mostly p) and 8% on O2 (mostly p), and 2% on the half of the atoms that is furthest from the defect.", "bonds_and_near_distances_that_change_most_Å_from_-1_to_-2": ["O3–Ga1 2.122 → 2.445", "O7–Ga1 2.263 → 2.522", "O8–Ga1 2.278 → 2.485", "O2–Ga1 1.998 → 2.105", "O4–Ga1 2.126 → 2.232", "O1–Ga1 1.975 → 2.065"], "columns": "atom | place at x = 0, in Å from the defect's middle | move to x = 1, in Å | moments at x = 0 and 1, in μB | Bader charges likewise", "nearest_atoms": ["Ga1 | 1.18 -0.72 0.91 | -0.03 0.04 0.22 | 0.40 0.00 | 1.45 0.85", "La1 | -1.18 0.72 -0.91 | 0.04 -0.03 0.04 | 0.01 0.00 | 2.09 2.08", "O1 | 3.06 -0.77 1.53 | 0.12 0.00 0.00 | 0.11 0.00 | -1.65 -1.69", "O2 | 0.10 -2.25 1.58 | -0.08 -0.14 -0.02 | 0.10 0.00 | -1.66 -1.70", "O3 | -0.13 -1.12 -0.71 | -0.07 -0.08 -0.13 | 0.04 0.00 | -1.56 -1.57", "O4 | 0.26 1.12 1.45 | -0.08 0.19 0.01 | 0.12 0.00 | -1.66 -1.71", "O5 | -0.27 2.65 -0.64 | 0.00 0.01 -0.01 | 0.00 0.00 | -1.64 -1.64", "O6 | -3.32 0.65 -0.63 | 0.02 0.00 0.00 | 0.00 0.00 | -1.64 -1.64", "O7 | 2.06 -1.98 -0.76 | 0.01 -0.02 -0.06 | 0.02 0.00 | -1.68 -1.70", "O8 | 1.86 0.71 -0.73 | 0.00 0.04 -0.05 | 0.04 0.00 | -1.68 -1.70"]}, "curves_in_HSE06": {"columns": "x | Q in u½Å | the cell's energy in eV above its own minimum, of Ga_Al–La_Al(-1) | of Ga_Al–La_Al(-2). Brackets mark a point that the curve leaves out, as one charge's electrons are changing their state there or before it, and a dash one that wasn't obtained.", "points": ["-2.13 | -5.73 | 5.545 | –", "-1.11 | -2.98 | 1.162 | (3.021)", "-0.66 | -1.77 | 0.563 | (2.416)", "-0.32 | -0.86 | 0.143 | (1.856)", "0.00 | 0.00 | 0.000 | 1.205", "0.25 | 0.67 | 0.086 | 0.711", "0.50 | 1.34 | 0.339 | 0.322", "0.75 | 2.02 | 0.747 | 0.081", "1.00 | 2.69 | 1.297 | 0.000", "1.33 | 3.57 | 2.216 | 0.137", "1.69 | 4.54 | 3.452 | 0.592", "2.07 | 5.57 | 4.972 | 1.389", "2.48 | 6.67 | 6.835 | 2.587"]}, "host_crystal": {"primitive_cell_Å": ["-4.7596 0.0000 0.0000", "2.3798 -4.1219 0.0000", "-2.3798 1.3740 4.3321"], "supercell_matrix": [[-2, -3, -1], [0, 2, -1], [3, 0, -1]], "nearest_image_Å": 12.7, "means_over_directions_in_r²SCAN": {"optical_permittivity": 3.1, "static_permittivity": 10.1, "mean_longitudinal_optical_phonon_meV": 108}, "masses_of_one_band_and_valley_in_HSE06": {"electron": {"density_of_states": 0.38, "harmonic_mean": 0.38}, "hole": {"density_of_states": 2.1, "harmonic_mean": 0.9}}}, "notes_on_the_results": {"notes_with_values_in_HSE06_unless_they_name_another_method": ["Ga_Al–La_Al(-1) is never the lowest charge (a negative U), by at least 0.32 eV: 0 and -2 are equal at 7.29 eV from the valence band's edge."]}, "run_times": ["HSE06 relaxation and search for lower electronic states in our DFT code, 3 runs (190 atoms): 24 to 31 s each on one H100.", "HSE06 in our DFT code: both charges' relaxations, the points of both curves, and the searches for lower electronic states (190 atoms): 173 s on one H100.", "HSE06 relaxation of the perfect supercell, and band edges in the primitive cell, in our DFT code (190 atoms): 22 s on one H200.", "HSE06 electron–phonon couplings with the band edges in our DFT code (190 atoms): 118 s on one H100.", "DD-r²SCAN in our DFT code: both charges' relaxations, the points of both curves, and the searches for lower electronic states (190 atoms): 185 s on one H100.", "DD-r²SCAN relaxation of the perfect supercell, and band edges in the primitive cell, in our DFT code (190 atoms): 14 s on one H200.", "HISS in our DFT code: both charges' relaxations, the points of both curves, and the searches for lower electronic states (190 atoms): 197 s on one H100.", "HISS relaxation of the perfect supercell, and band edges in the primitive cell, in our DFT code (190 atoms): 28 s on one H200.", "r²SCAN in our DFT code: both charges' relaxations, the points of both curves, and the searches for lower electronic states (190 atoms): 1,031 s on 32 vCPUs (AMD EPYC 9755).", "r²SCAN relaxation of the perfect supercell, and band edges in the primitive cell, in our DFT code (190 atoms): 12 s on 32 vCPUs (AMD EPYC)."]}